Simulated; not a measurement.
{"formula": "SrZrO3", "space_group": "Imma", "property": "spin–orbit splittings at the band edges", "method": {"name": "r²SCAN with spin–orbit coupling", "program": "dft", "known_error": "In our tests on 11 semiconductors with no atom heavier than tellurium, r²SCAN's split-off energies were typically 5% under the measured ones (in Carrier and Wei, arXiv:cond-mat/0403409), while its gaps are usually too narrow, and its spin splittings have had only one test against measurement (Sakano et al., arXiv:1205.3005)."}, "notes": ["The bands, and so the gap, were made self-consistent with spin–orbit coupling, with no atom moved.", "The crystal has an inversion, which with time reversal keeps every level twofold, so no band's spins are split.", "Coordinates of k are in the reciprocal axes of the conventional cell.", "The remaining notes are on the crystal's structure and ground state.", "The gap in r²SCAN is typically 20 to 30% too narrow, by our tests."], "caution": "Some of these results are doubtful; see the notes after them.", "values": {"r²SCAN_gap_without_the_coupling_eV": 4.15, "r²SCAN_gap_with_the_coupling_eV": 4.14, "valence_top_at": "zone-boundary point k = (0, 1, 0)", "conduction_bottom_at": "Γ", "valence_spin_splitting_meV": 0, "valence_spin_splitting_coefficient_α_eV_Å": 0, "conduction_spin_splitting_meV": 0, "conduction_spin_splitting_coefficient_α_eV_Å": 0}, "structure": {"cell": {"a": 5.825, "b": 8.181, "c": 5.843}, "sites": [["Sr", "4e", 0, 0.25, 0.4895], ["Zr", "4a", 0, 0, 0], ["O", "4e", 0, 0.25, 0.9179], ["O", "8g", 0.25, 0.0451, 0.25]], "relaxed_in": "r²SCAN", "starting_structure": "a calculated one from the Materials Project"}, "ground_state": {"method": "r²SCAN", "program": "dft", "energy_above_hull_meV_per_atom": 0, "magnetic_order": "none"}, "notes_on_the_results": {"notes": ["Without the coupling, the conduction edge at Γ has three levels within 296 meV. With it, the second pair of levels there lies 220 meV higher than the first, and the third 311 meV higher. The closest fit to one threefold level has a split-off energy of 74 meV. That doesn't count as a value, since unrelated levels can fit an energy so far under their spread by chance.", "Without the coupling, the valence edge isn't a threefold level that lies clear of the other bands, so it gets no split-off energy."]}, "run_times": {"this_property": ["r²SCAN+SOC single point with band energies (10 atoms, 4×4×4 k-mesh, with a search for the band edges over many further k-points): 8 s on 16 vCPUs (AMD EPYC)."]}}